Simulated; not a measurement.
{"formula": "LiMnF5", "space_group": "Pmmn", "property": "electric field gradients and quadrupole couplings", "method": {"name": "r²SCAN+U (U = 1.7 eV on Mn)", "program": "dft", "known_error": "In our tests on 74 crystals, none a known magnet or with a U, 83 quadrupole couplings lay typically 10% from the measured ones, but small ones can be far off, and in four salts with nearly degenerate d orbitals Fe's Mössbauer splittings were mostly 1.6 to 3 times too large."}, "notes": ["The gradients are for atoms at rest. Vzz is the tensor's principal value of largest size. A coupling is the size of eQVzz/h, for the isotope's tabulated quadrupole moment Q (Stone, IAEA, INDC(NDS)-0833, 2021). A site's number counts its element's sites in the structure's order.", "The gradients are those of the magnetic state, whose order, uneven filling of the orbitals or slight distortion can give a site a gradient or an asymmetry that the structure's symmetry forbids. Where it makes a site's atoms differ, the largest is given. An NQR line leaves out the hyperfine field of that order, which would split it.", "The remaining notes are on the crystal's structure and ground state.", "In our tests on five chlorides and bromides, the gap in r²SCAN with a U was up to 1.5 eV too narrow. We have tested no fluoride, whose gap may be several eV too narrow.", "r²SCAN+U can choose the wrong magnetic order, or give one to a crystal that really has none."], "caution": "Some of these results are doubtful; see the notes after them.", "values": {"sites": {"Li": {"Vzz_1e21_V_per_m2": 0.08, "asymmetry": 0.98, "isotope": "7Li", "quadrupole_coupling_size_MHz": 0.077, "highest_NQR_line_MHz": 0.044}, "Mn": {"Vzz_1e21_V_per_m2": 10.9, "asymmetry": 0.04, "Vzz_axis": "along c (towards a neighbouring F)", "isotope": "55Mn", "quadrupole_coupling_size_MHz": 86.9, "highest_NQR_line_MHz": 26.1}, "F1": {"Vzz_1e21_V_per_m2": 21.4, "asymmetry": 0.02}, "F2": {"Vzz_1e21_V_per_m2": 15.2, "asymmetry": 0.14}, "F3": {"Vzz_1e21_V_per_m2": 14.8, "asymmetry": 0.24}}}, "structure": {"origin_choice": 2, "cell": {"a": 6.554, "b": 7.02, "c": 3.719}, "sites": [["Li", "2a", 0.25, 0.25, 0.0596], ["Mn", "2b", 0.25, 0.75, 0.2494], ["F", "2b", 0.25, 0.75, 0.7513], ["F", "4e", 0.25, 0.0037, 0.2523], ["F", "4f", 0.0225, 0.25, 0.7482]], "relaxed_in": "r²SCAN+U (U = 1.7 eV on Mn)", "starting_structure": "a calculated one from the Materials Project"}, "ground_state": {"method": "r²SCAN+U", "program": "dft", "energy_above_hull_meV_per_atom": 36, "magnetic_order": "antiferromagnetic"}, "notes_on_the_results": {"notes": ["By Löwdin's projections, Mn's d orbitals hold 4.73 electrons, and dxy + dx²−y² − (dxz + dyz)/2 − dz² is +0.16, with z along the axis of Vzz. These counts move charge from anions to cations, so they compare only between sites with like neighbours, and to about 0.03 electron. A positive imbalance makes Vzz more positive, but uneven p orbitals, which aren't counted, often outweigh it.", "Where the asymmetry is near 1, Vzz's sign and axis say little.", "The remaining notes are on the crystal's structure and ground state.", "Another structure of this formula, one from the Materials Project in space group P-1, lies 14 meV per atom below the crystal."]}, "run_times": {"this_property": ["r²SCAN+U single point with electric field gradients (28 atoms, 120 k-points, spin-polarised): 23 s on 16 vCPUs (Intel Xeon).", "r²SCAN+U single point (28 atoms, 120 k-points, spin-polarised): 35 s on 16 vCPUs (Intel Xeon).", "Together these used 15 vCPU-minutes."]}}